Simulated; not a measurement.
{"fragment": "Cl", "formula": "Cl", "covered_by": "Si*, 19 in the cell, or 16.2 a nm²", "face": "CoSi(100)", "about": "Part of a network of reactions for the thermal atomic layer deposition of CoSi on itself. The slab was cut from the crystal at rev-vdW-DF2's lattice (a = 4.419 Å), and is 7.5 Å thick, with its lowest 50% of atoms held and Co and Si outermost. In rev-vdW-DF2 it had the lowest surface energy, by only 1 to 3%, of 29 endings of 6 low-index faces that aren't polar, each in its smallest cell, at chemical potentials midway between those of the film's equilibria with its two neighbouring solids. In rev-vdW-DF2's tests of this slab with Cl, CO and an adatom, a finer k-mesh than the energies' moved an energy of adsorption by up to 0.008 eV (0.5%), a wider cell (where the site was the same) by 0.005 eV (0.3%), and more held layers by 0.01 eV (0.7%), where the percentages are of those energies' mean size. The clean slab has no moment in rev-vdW-DF2, but r²SCAN+rVV10 has a magnetic state that is 20 meV an atom lower, which isn't used.", "method": "Plane-wave PAW DFT in our DFT code. rev-vdW-DF2 made the structures and vibrations, from starts that learned potentials proposed, and r²SCAN+rVV10, optB88-vdW and RPBE are single points on those structures. optB88-vdW is close kin to rev-vdW-DF2, so their agreement shows little. RPBE has no dispersion, so it binds large fragments too weakly, to the slab and to each other. A star marks what is adsorbed. Energies are electronic, with no zero-point energy unless they say so. PET-MAD ran with D3 dispersion. The slab is Co48Si48, with its lowest 48 atoms held, in a cell of 1.17 nm² by 25 Å, with a dipole correction. Its k-mesh is 2×2 shifted for structures and 3×3 for energies, which are extrapolated from a Gaussian smearing of 0.2 eV. Each energy had a search for lower electronic states. rev-vdW-DF2's also tested for a magnet, and the other methods have spin only where it found one. In a bond or a structure the slab's atoms are marked (s) and the layer's (l), and z is from the slab's highest atom under the layer alone. Atoms count as bonded within 1.22 times the sum of their covalent radii plus 0.1 Å, and hollows of different stacking aren't told apart. Wavenumbers are with the slab held still, so by the reduced mass the stretch of a bond to one of its atoms is too low, by up to about half where that atom is much the lighter. The layer is held still too, so the stretch of a heavy atom's bond to one of its light atoms can be several times too low. The layer serves as the surface. Its atoms stay near their places in the lowest arrangement found in which all touch the slab, and none of the slab's moves by over about 1.8 Å. Each energy is taken against that layer alone. Whatever the equation names is added to the whole layer. Whether such a layer would form, or last at a process's temperature, isn't tested here.", "the_layer_alone_in_rev-vdW-DF2": {"copies_by_their_bonds": {"Si to 1 Co and 1 Si": 6, "Si to 2 Co and 2 Si": 3, "Si to 1 Co": 3, "Si to 1 Si": 3, "Si to 2 Co and 3 Si": 2, "Si to 1 Co and 2 Si": 1, "Si to 2 Co and 1 Si": 1}, "contacts_of_bonding_length_between_copies": {"Si–Si": 30}}, "known_errors": ["Against 9 binding energies of H, O and small molecules on Ru, Rh and Ir, derived from measurements, the mean absolute error was 0.33 eV (29% of the mean size) in rev-vdW-DF2, 0.49 (43%) in r²SCAN+rVV10, 0.33 (29%) in optB88-vdW and 0.29 (25%) in RPBE. In rev-vdW-DF2, all of them were too strong. RPBE's error is mostly that of NH₃ and two alkanes, which it binds too weakly or not at all. In rev-vdW-DF2, 7 differences between them of over 0.2 eV (0.61 on average) were 25% off, and 100% had the right sign. So rev-vdW-DF2 missed our pass mark (0.2 eV and 25%, with differences under 50% off and 85% right in sign). Trends between faces are barely tested. No measured case had a halogen, a precursor or a large ligand, or was on Mo or a compound.", "That check is of clean faces. Among spectators only two values were checked, water's binding among O on Ru and CO's barrier to burning among O on Rh (with 0.44 of a layer, against the measured 0.5), and the mean absolute error was 0.18 eV (20% of the mean size) in rev-vdW-DF2, 0.33 (37%) in r²SCAN+rVV10, 0.18 (21%) in optB88-vdW and 0.27 (30%) in RPBE. These are too few for a pass.", "A lower arrangement may exist. A fragment that is no step's reactant has seldom had such a start.", "Of 161 random states and tops on covered faces, a search twice as long from another seed found one lower by over 0.1 eV for 29 (18%), by 1.12 eV at most, and only a higher one for 25. It found one for 1 of the 2 that had none.", "In 14 random cases with no spin in the narrower cells, VASP's r²SCAN+rVV10 gave the saddles' heights over their two ends within 0.008 eV of this program's on average (1.0% of their mean size), and 0.04 eV at worst."], "search": "The learned potential PET-MAD relaxed 32 starts. Another learned potential relaxed the lowest again, with more starts. DFT relaxed 2 of the proposed structures.", "reaction": "Cl(g) → Cl*", "its_energy_eV": {"covered": {"r²SCAN+rVV10": -4.17, "optB88-vdW": -4.2, "RPBE": -3.77, "signs": "agree"}, "clean": {"rev-vdW-DF2": -3.45, "r²SCAN+rVV10": -3.55, "optB88-vdW": -3.41, "RPBE": -3.01}}, "rise_from_the_clean_face_eV": {"rev-vdW-DF2": -0.61, "r²SCAN+rVV10": -0.62, "optB88-vdW": -0.79, "RPBE": -0.76, "range": "0.18 eV, 26% of their mean size (0.18 eV without RPBE)", "signs": "agree"}, "in_rev-vdW-DF2": {"bonded": "Cl to 1 Si", "bonded_on_the_clean_face": "Cl to 1 Co and 1 Si", "bonds_to_the_slab_Å": {"Cl1–Si(l)": [2.09]}, "bader_charge_e": -0.74, "work_function_eV": {"the_layer_alone": 4.51, "with_it": 4.97}, "structure_Å": "Cl1 0.00 0.00 4.77; Si(l) -0.41 -0.45 2.77"}, "doubts": ["Some of these results are doubtful; see the notes after them."], "notes_on_the_results": {"doubts": ["Cl* moves distant atoms of the slab or the layer by up to 1.15 Å, so its energy may include a change of the face itself.", "The layer itself may not last. In rev-vdW-DF2 a structure of it in which a copy rose out of contact with the slab lay 0.44 eV lower, and was set aside."]}, "run_times": ["a search for a fragment's layers with the learned potential PET-MAD (120 atoms): 4,148 s on 16 vCPUs (AMD EPYC).", "anneals by molecular dynamics, and relaxations with a learned potential, and not DFT (115 atoms): 154 s on one shared H100.", "relaxations with a learned potential, and not DFT, 2 runs (115 to 116 atoms): 2 to 8 s each on one shared H100.", "rev-vdW-DF2 relaxation of a slab in our DFT code, 7 runs (115 to 116 atoms): 146 to 884 s each on 16 vCPUs (AMD EPYC, Intel Xeon).", "rev-vdW-DF2 single point on a slab in our DFT code, with a search for lower electronic states, 4 runs (115 to 116 atoms): 46 to 982 s each on 16 vCPUs (AMD EPYC, Intel Xeon).", "a search for a fragment's poses with the learned potential PET-MAD (116 atoms): 200 s on 16 vCPUs (Intel Xeon).", "r²SCAN+rVV10 single point on a slab in our DFT code, with a search for lower electronic states, 2 runs (115 to 116 atoms): 137 to 803 s each on 16 vCPUs (AMD EPYC, Intel Xeon).", "optB88-vdW single point on a slab in our DFT code, with a search for lower electronic states, 2 runs (115 to 116 atoms): 53 to 176 s each on 16 vCPUs (AMD EPYC, Intel Xeon).", "RPBE single point on a slab in our DFT code, with a search for lower electronic states, 2 runs (115 to 116 atoms): 49 to 65 s each on 16 vCPUs (AMD EPYC, Intel Xeon).", "rev-vdW-DF2 force constants of an adsorbate by finite differences in our DFT code (116 atoms): 183 s on 16 vCPUs (AMD EPYC)."]}